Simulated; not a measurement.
{"formula": "Ag2Ga2TeS3", "space_group": "C2", "property": "large polarons", "method": {"name": "r²SCAN, by Fröhlich's model and Feynman's solution of it, from the band masses, the Born charges and the vibrations at Γ", "program": "dft", "known_error": "In our tests on six simple semiconductors and halides, the electrons' coupling lay within 20% of the value that follows from measurements in five (listed by Devreese, arXiv:cond-mat/0004497) and was half of it in CuCl (whose measured phonon we took from memory), and holes, edges of d or f bands and compounds of Pb, Bi or Po weren't tested."}, "notes": ["Spin–orbit coupling is left out. Where an edge is made of the levels of Te, other than s levels, it can change that carrier's mass severalfold, and the other values change with the mass.", "Masses are in electron masses, at the polar phonons' energy from each band edge, and α is the Fröhlich coupling. The model leaves out short-range forces, which can trap a carrier whatever its α.", "Here k is in the reciprocal vectors of the cell that is given.", "The remaining notes are on the crystal's structure and ground state.", "r²SCAN puts Cu's and Ag's filled d levels too high, so such a compound's gap is typically 0.6 to 1.1 eV too narrow, and can close."], "caution": "Some of these results are doubtful; see the notes after them.", "values": {"electron_frohlich_coupling": 0.35, "electron_polaron_binding_meV": 11, "electron_polaron_mass_m_e": 0.17, "hole_frohlich_coupling": 0.665, "hole_polaron_binding_meV": 22, "hole_polaron_mass_m_e": 0.6, "mean_longitudinal_polar_phonon_meV": 32}, "structure": {"cell": {"a": 12.124, "b": 5.797, "c": 6.044, "beta": 117.53}, "sites": [["Ag", "4c", 0.143, 0, 0.8735], ["Ga", "4c", 0.1292, 0.4557, 0.3928], ["Te", "2a", 0, 0.703, 0], ["S", "2b", 0, 0.2462, 0.5], ["S", "4c", 0.2492, 0.7123, 0.7033]], "relaxed_in": "r²SCAN", "starting_structure": "a calculated one, made by putting other elements into a structure from the Materials Project or the Crystallography Open Database and relaxing it with the learned potential PET-OMat"}, "ground_state": {"method": "r²SCAN", "program": "dft", "energy_above_hull_meV_per_atom": 25, "magnetic_order": "none"}, "notes_on_the_results": {"notes": ["ε∞ is 7.09 and ε₀ is 10.1, and 1/ε∞ − 1/ε₀, as a mean over directions, is 0.0419. The longitudinal polar modes that screen most lie between 17 and 45 meV.", "Electrons, at Γ: the conductivity mass is 0.16, and α uses ⟨√m⟩² = 0.16. Summed over the polar modes, α is 0.35, and with a mean phonon of 32 meV the length √(ħ/2mω) is 27.6 Å. The polaron is bound by 11.3 meV, and its mass is 0.17.", "Holes, at Γ: the conductivity mass is 0.52, and α uses ⟨√m⟩² = 0.56. Summed over the polar modes, α is 0.66, and with a mean phonon of 32 meV the length √(ħ/2mω) is 14.6 Å. The polaron is bound by 21.5 meV, and its mass is 0.60. With the band's anisotropy, the coupling adds to the polaron's mass, to first order, as α = 0.86 would in a round band. By direction and band, the masses run from about 0.17 to 1.4 or more, so one mass stands for them only roughly. Another valley at a point near k = (0.56, 0, 0.34), 0.13 eV further from the gap, is left out.", "Each band within 0.12 eV of an edge is calculated out to 0.4 Å⁻¹ from it, and interpolated smoothly between the calculated directions. The conductivity mass is from the carriers' mean squared speed in those bands, by Boltzmann's weights. Their kT is set to two fifths of the phonons' energy, so that a parabolic band's current would be carried at that energy.", "For the coupling and the range of masses, a band is taken as a parabola in each direction, which understates α and the polaron's mass where it flattens further out. Where it doesn't reach the phonons' energy, the parabola is fitted where it comes nearest to that, and is rough. In the coupling, a split-off band counts by its Boltzmann factor at 300 K, or is left out if it's over 0.04 eV away and flat in some direction. A polaron's mass is the conductivity mass times the factor that Feynman's whole solution gives for the ellipsoid that best fits its band.", "With so narrow a calculated gap, ε∞ and a light band's mass can be far off, and the polarons' values with them."]}, "run_times": {"this_property": ["r²SCAN DFPT Γ-point phonons, permittivity and Born charges with their ground state (8 atoms, 120 k-points, 8×8×8 k-mesh for the density and further k-points of its own for the field's response): 99 s on 16 vCPUs (AMD EPYC).", "r²SCAN single point with band energies, 4 runs (8 atoms, 60 k-points): from 8 s (bands at 10 k-points) to 23 s (bands at 105 k-points) on 4 vCPUs, summing to 55 s.", "Together these used 30 vCPU-minutes."]}}